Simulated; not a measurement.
{"formula": "Bi2Sb2S3", "space_group": "R-3m", "property": "lattice thermal conductivity", "of": {"temperature_K": 300}, "method": {"name": "the phonons' Boltzmann equation with three-phonon, four-phonon and isotope scattering but none by electrons, and wave-like tunnelling between branches, on forces from r²SCAN+rVV10", "program": "The DFT code, phono3py 4.13 and FourPhonon 1.3, with our own scripts for the force constants", "known_error": "In our test of r²SCAN+rVV10 near 300 K on 14 crystals of layers or chains, and none of molecules, it was typically a factor of 1.4 from the measured value, and mostly too high. None of those was a metal or a magnet, or held hydrogen."}, "notes": ["The crystal is taken as perfectly ordered, and any mixing of its elements on one kind of site, as in a solid solution, would usually lower the conductivity, and greatly if their masses differ widely.", "The conductivity is a mean over directions, for the perfect lattice as it is at 0 K, whether or not that survives to this temperature.", "The force constants were fitted to the forces in 114 randomly displaced supercells, without the long-range forces of Born charges, which need a gap.", "Across weak bonds the value is the least sure: in three layered crystals, other random supercells moved it by 11 to 24%, and the ratio of the best direction to the worst by up to 37%.", "The strongest bonds set the cubic forces' share, which says little of a loosely held atom.", "The carriers' medians are weighted by the heat that each mode carries, and that of the free path needn't be the product of the other two. These medians follow whichever modes still carry the heat, so more scattering can raise them.", "The carriers' speed along a direction is only its part that way, and the figures that name no direction are of the mean.", "Branches are counted from the lowest at each wavevector.", "The phonons' mesh has 1,521 wavevectors, and a listed mode's share of the heat is that of all its equivalent wavevectors together. The modes nearest Γ also stand for the longer waves that the mesh misses, so their shares, and those of the lowest frequencies, depend on the mesh.", "Tunnelling between branches is in the conductivity, and is left out of the shares of the heat and of the medians.", "The grains' walls are taken to scatter every phonon. The values by axis within one grain have the bulk crystal's tunnelling.", "The heat capacity and the diffusivity too are the vibrations' alone.", "The supercells' electrons are smeared by 0.2 eV, which weakens any anomaly that comes from the Fermi surface.", "Wavevectors q are in the reciprocal axes of the conventional cell.", "The vibrations are calculated without spin–orbit coupling, which can shift them with such heavy atoms.", "The remaining notes are on the crystal's structure and ground state.", "The ground state's two gaps alone don't show whether spin–orbit coupling has inverted the bands."], "caution": "Some of these results are doubtful; see the notes after them.", "values": {"conductivity_W_per_m_K": 2.4, "conductivity_by_axis_W_per_m_K": {"a": 3.3, "b": 3.3, "c": 0.51}, "isotopically_pure_conductivity_W_per_m_K": 2.4, "conductivity_in_100_nm_grains_W_per_m_K": 1.9, "conductivity_by_axis_within_one_100_nm_grain_W_per_m_K": {"a": 2.7, "b": 2.7, "c": 0.33}, "frequency_below_which_heat_is_carried_in_100_nm_grains_cm-1": {"50%": 46, "90%": 153}, "percent_of_heat_by_the_lowest_three_branches_in_100_nm_grains": 43, "lattice_thermal_diffusivity_mm2_per_s": 1.7, "isochoric_heat_capacity_MJ_per_m3_K": 1.43, "heat_carriers": {"median_free_path_nm": 17, "median_speed_km_per_s": 1.4, "median_lifetime_ps": 12, "percent_of_heat_capacity_that_carries_half_the_heat": 4.9}, "heat_carriers_along_the_best_direction": {"median_speed_km_per_s": 1.1, "median_lifetime_ps": 11, "percent_of_heat_capacity_that_carries_half_the_heat": 3.3}, "heat_carriers_along_the_worst_direction": {"median_speed_km_per_s": 0.91, "median_lifetime_ps": 43, "percent_of_heat_capacity_that_carries_half_the_heat": 0.12}, "frequency_below_which_heat_is_carried_cm-1": {"50%": 44, "90%": 133}, "percent_of_heat_by_frequency_cm-1": {"0 to 20": 16, "20 to 40": 30, "40 to 60": 26, "60 to 80": 14, "80 to 100": 2, "100 to 120": 1, "120 to 140": 2, "140 to 160": 2, "160 to 180": 4, "over 180": 3}, "percent_of_heat_by_branch": {"1": 23, "2": 14, "3": 12, "4": 6, "5": 8, "6": 12, "7 to 21": 26}, "modes_that_carry_the_most_heat": [{"branch": 3, "at": "q = (0, 1/13, 1/3)", "equivalent_wavevectors": 6, "frequency_cm-1": 25, "speed_km_per_s": 3.4, "lifetime_ps": 22, "percent_of_heat": 1.9}, {"branch": 2, "at": "q = (1/13, 0, 1/3)", "equivalent_wavevectors": 6, "frequency_cm-1": 13, "speed_km_per_s": 1.8, "lifetime_ps": 67, "percent_of_heat": 1.7}, {"branch": 3, "at": "q = (1/13, 0, 0)", "equivalent_wavevectors": 6, "frequency_cm-1": 26, "speed_km_per_s": 3.3, "lifetime_ps": 18, "percent_of_heat": 1.7}, {"branch": 2, "at": "q = (1/13, 0, 0)", "equivalent_wavevectors": 6, "frequency_cm-1": 14, "speed_km_per_s": 2.0, "lifetime_ps": 41, "percent_of_heat": 1.5}, {"branch": 1, "at": "q = (1/13, 0, 0)", "equivalent_wavevectors": 6, "frequency_cm-1": 11, "speed_km_per_s": 1.8, "lifetime_ps": 44, "percent_of_heat": 1.3}, {"branch": 1, "at": "q = (1/13, 0, 1/3)", "equivalent_wavevectors": 6, "frequency_cm-1": 10, "speed_km_per_s": 1.5, "lifetime_ps": 60, "percent_of_heat": 1.1}, {"branch": 6, "at": "q = (1/13, 1/13, 1/3)", "equivalent_wavevectors": 12, "frequency_cm-1": 45, "speed_km_per_s": 2.6, "lifetime_ps": 14, "percent_of_heat": 1.0}, {"branch": 2, "at": "q = (1/13, 0, 2/3)", "equivalent_wavevectors": 6, "frequency_cm-1": 13, "speed_km_per_s": 1.5, "lifetime_ps": 72, "percent_of_heat": 0.9}], "heat_capacity_weighted_anharmonic_linewidth_percent_of_frequency": 3.5, "cubic_forces_at_classical_thermal_displacements_percent_of_harmonic": 20, "four_phonon_percent_of_heat_carrying_phonons_scattering": 14, "tunnelling_percent_of_conductivity": 8}, "structure": {"cell": {"a": 4.106, "c": 39.88}, "sites": [["Bi", "6c", 0, 0, 0.2882], ["Sb", "6c", 0, 0, 0.1467], ["S", "3a", 0, 0, 0], ["S", "6c", 0, 0, 0.4135]], "relaxed_in": "r²SCAN+rVV10", "starting_structure": "a calculated one, made by putting other elements into a structure from the Materials Project or the Crystallography Open Database and relaxing it with the learned potential PET-OMat"}, "ground_state": {"method": "r²SCAN+rVV10", "program": "dft", "energy_above_hull_meV_per_atom": 36, "magnetic_order": "none"}, "notes_on_the_results": {"notes": ["In r²SCAN+rVV10 the crystal has no gap, or one of under 0.1 eV. Heat that electrons carry, which is most of a good metal's, is left out, and so is their scattering of phonons. In our test, InAs, InSb and black phosphorus, whose calculated gaps are under 0.1 eV, came within 13% of their measured conductivities. Cu, TiC and θ-TaN came within 15% of the lattice's part in published calculations that have that scattering, but W was 4 times as high. Al was about 2 to 3.5 times as high as published even without it. TiN, HfN, TaC and NbC, which were checked for their high values, were 4 to 9 times as high as published lattice parts.", "The conductivity would be 22% higher without four-phonon scattering, and 7% lower in the relaxation-time approximation.", "Our own correction for the longest sound waves, which phono3py's mesh samples poorly, gives 5% of the conductivity.", "Tunnelling isn't calculated again for the mean values without four-phonon scattering, with one isotope of each element and in grains, but is held at 0.18 W/(m K).", "By the fitted force constants, the lowest optical mode at Γ is 27 cm⁻¹, moving the atoms mostly perpendicular to c, with 67% of its kinetic energy on Sb and 32% on Bi; and the lowest mode of the waves that double the cell, at q = (0, 0, 3/2), is 16 cm⁻¹, moving the atoms mostly perpendicular to c, with 87% of its kinetic energy on Bi and 13% on S. Under 40 cm⁻¹ the fit can be off by tens of cm⁻¹, and can hide a weak instability.", "A separate calculation of its harmonic spectrum, by frozen waves, found no imaginary mode at its own wavevectors.", "The remaining notes are on the crystal's structure and ground state.", "The crystal's relaxation moved far from the starting structure.", "The ground state's bands, in r²SCAN+rVV10, touch or overlap only slightly, and that functional can close a real gap."]}, "run_times": {"this_property": ["Drawing of randomly displaced supercells: 1 s on 4 vCPUs (AMD EPYC).", "r²SCAN+rVV10 single point, 118 runs: from 11 s (21 atoms, 32 k-points) to 49 s (35 atoms, 54 k-points) on 16 vCPUs (AMD EPYC), summing to 39 min.", "phono3py and FourPhonon, phonon Boltzmann transport with three-phonon scattering and randomly sampled four-phonon processes, after a fit of force constants to given forces (7 atoms, 1,521 three-phonon q-points): 4.2 min on 16 vCPUs (AMD EPYC).", "Together these used 11 vCPU-hours."]}}